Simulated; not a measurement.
{"formula": "ErNi4Au", "space_group": "F-43m", "property": "surface energy and work function", "of": {"face": "(1 1 1)", "terminations": ["Au, with Ni at 0.49 Å beneath it as cut", "3 Ni, with Er at 1.49 Å beneath it as cut"]}, "method": {"name": "r²SCAN on a slab", "program": "our DFT code", "known_error": "In our r²SCAN tests on four faces of Fe and Ni, work functions were 0.25 to 1.0 eV too low, and Fe's mean surface energy matched measurement; other magnets' are untested."}, "notes": ["The slab was started in the crystal's magnetic order, and no other was tried at the face.", "The surface stress is rough: in our test on one face of a metal, it went from 0.8 to 1.9 N/m with the mesh and the thickness.", "The moments are sizes, for each element's outermost atoms, however deep those lie. Each is within a sphere whose radius is about 0.4 of its atom's shortest bond, so a change in that bond at the face changes the value by that alone.", "The cut breaks 29.3 Ni–Au (2.85 Å), 14.6 Er–Ni (2.85 Å), 14.6 Ni–Ni (2.42 Å) and 4.9 Er–Au (2.98 Å) bonds per nm², for the two new faces together.", "The slab's two sides differ, so its energy and stress are their means, and any pair of numbers is in the order of the terminations.", "The slab is bare and stoichiometric. A learned potential (PET-OMat) chose its cut and starting positions, from which r²SCAN relaxed it, with its middle held. A reconstruction may have been missed, and no other thickness was tried.", "The values leave out spin–orbit coupling.", "The remaining notes are on the crystal's structure and ground state.", "Er is calculated as trivalent, with its 4f electrons held in the core, so their moment and levels are left out. Its PAW file is pslibrary's, regenerated with an added f projector that was set by agreement with VASP.", "The ground state's values with spin–orbit coupling are our DFT code's without it, plus the changes that VASP finds in r²SCAN, since our DFT code can't add it with our PAW files that hold 4f electrons in the core."], "caution": "The crystal's structure or ground state is in some doubt; see the notes after the results.", "structure": {"cell": {"a": 6.881}, "sites": [["Er", "4a", 0, 0, 0], ["Ni", "16e", 0.6242, 0.6242, 0.6242], ["Au", "4c", 0.25, 0.25, 0.25]], "relaxed_in": "r²SCAN", "starting_structure": "a calculated one from the Materials Project", "slab": {"atoms": 18, "thickness_A": 11.9, "surface_cell": {"a": 4.87, "b": 4.87, "gamma": 120.0}}}, "values": {"mean_surface_energy_J_per_m2": 1.88, "work_function_eV": [4.87, 4.79], "mean_tensile_surface_stress_averaged_over_directions_N_per_m": 1.0, "outer_atoms_move_out_from_slab_middle_A": [{"Au": -0.18}, {"Ni": -0.07}], "moment_within_spheres_of_topmost_atoms_μB": [{"Ni": 0.28}, {"Ni": 0.55}], "their_moment_within_spheres_in_the_crystal_μB": [{"Ni": 0.4}, {"Ni": 0.4}]}, "ground_state": {"method": "r²SCAN", "program": "our DFT code", "energy_above_hull_meV_per_atom": 12, "magnetic_order_without_4f_moments": "ferromagnetic"}, "notes_on_the_results": {"notes": ["The remaining notes are on the crystal's structure and ground state.", "DFT often gives a metal weak moments, outside its 4f shells, that the real one lacks, so this one's may not be real. In the real crystal, ordered 4f spins can induce such weak moments, and set their order."]}, "run_times": {"this_property": ["The learned potential PET-OMat, first guess at the structure, which DFT may not use (6 atoms): 7 s on 4 vCPUs (Intel Xeon).", "The learned potential PET-OMat, screening and relaxations of candidate slabs, 3 runs (at most 96 atoms): from 43 s (1 face) to 2.7 min (7 faces) on 16 vCPUs (AMD EPYC), summing to 4.2 min.", "Our DFT code, r²SCAN relaxation in a fixed cell, 5 runs (spin-polarised, cell with vacuum): from 40 s (18 atoms, 64 k-points, 4 steps) to 6.2 min (30 atoms, 48 k-points, 4 steps) on 16 vCPUs (Intel Xeon), summing to 15 min.", "Our DFT code, r²SCAN single point, 7 runs (spin-polarised): from 67 s (18 atoms, 144 k-points, cell with vacuum) to 5.8 min (30 atoms, 96 k-points, cell with vacuum) on 16 vCPUs, summing to 21 min.", "Our DFT code, r²SCAN single point, 2 runs (6 atoms, spin-polarised): 85 s (2,736 k-points) and 4.7 min (2,448 k-points) on 4 vCPUs.", "Together these used 11 vCPU-hours.", "These runs were for 5 cuts of its faces together."]}}